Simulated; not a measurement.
{"formula": "Mg4Ag", "space_group": "R-3m", "property": "optical response and colour of a metal", "method": {"name": "r²SCAN", "program": "dft", "known_error": "In our tests on 21 metals, its reflectance near 633 nm missed the measured one by 4 percentage points in the median, but by 19 to 28 in copper, TiN and AuAl₂, and in an earlier test by 38 in VN."}, "notes": ["The spectrum is that of independent particles, without local fields or spin–orbit coupling. The free electrons' damping isn't calculated, but taken as 0.1 eV. The transitions between bands are smeared by 0.1 eV, and their lifetimes, which would smooth peaks and dips, are left out.", "A reflectance is a flat surface's at normal incidence, and the colour is that of its mirror reflection in daylight. They and ε are means over polarisations. The film is free-standing and has that mean ε, and the sunlight is AM1.5G. The sphere is far smaller than the wavelength, and a value for a range is a mean over photon energy.", "r²SCAN puts the filled d bands of Ag too high, so any transitions from them begin too low, in a true metal by some tenths of an eV.", "The lowest plasmon is taken as the first energy at which ε₁ rises through zero with an ε₂ under 2, or under 5 if that zero is sharp. The strongest peak of energy loss can lie far higher. Over 8 eV ε₁ often grazes zero, so the plasmon can be many eV wide, and another zero could have counted. Its energy hasn't been tested against measurement.", "The remaining notes are on the crystal's structure and ground state.", "Another structure of this formula, one from Alexandria in space group I4/m, lies 60 meV per atom below the crystal."], "structure": {"cell": {"a": 3.133, "c": 37.052}, "sites": [["Mg", "6c", 0, 0, 0.2019], ["Mg", "6c", 0, 0, 0.3941], ["Ag", "3a", 0, 0, 0]], "relaxed_in": "r²SCAN", "starting_structure": "a calculated one from the Alexandria database"}, "values": {"unscreened_plasma_energy_of_free_electrons_eV": 7.35, "least_unscreened_plasma_energy_over_polarisations_eV": 7.25, "polarisation_of_plasmon_and_onset": "none, as they are those of the mean ε", "lowest_plasmon_eV": 10.08, "interband_onset_eV": null, "reflectance_percent": {"450 nm": 89, "550 nm": 89, "633 nm": 90, "650 nm": 91}, "permittivity_at_633_nm": {"ε1": -27, "ε2": 8.0}, "interband_ε2": {"0.5 eV": 99, "0.75 eV": 86, "1 eV": 58, "1.25 eV": 28, "1.5 eV": 14, "2 eV": 7.0, "3 eV": 2.4, "5 eV": 0.82}, "plasmonic_quality_−ε1/ε2_at_633_nm": 3.4, "colour_CIELAB": {"L*": 96, "a*": 1, "b*": 1, "C*": 1}, "sunlight_absorbed_by_an_opaque_piece_percent": 10, "daylight_through_a_10_nm_film_percent": 28, "width_of_hyperbolic_range_eV": 0.0, "absorption_of_a_small_sphere_in_water_um2_per_um3": {"400 to 700 nm": 6.1, "700 to 1350 nm": 0.99}, "mean_interband_ε2_from_800_to_2500_nm": 55}, "ground_state": {"method": "r²SCAN", "program": "dft", "energy_above_hull_meV_per_atom": 96, "magnetic_order": "none"}, "notes_on_the_results": {"notes": ["The free electrons' plasma energy is 7.35 eV (7.2 across c and 7.6 along c). With the transitions between bands, the lowest plasmon lies at 10.08 eV, where the mean ε₁ rises through zero and ε₂, with the free electrons' part, is 0.38.", "The mean ε₂ of the transitions between bands is already over 1 at 0.3 eV, the lowest energy that is looked at, so no onset is given. But it falls under 1 higher up. Counting only energies below 5 eV, it stays there longest from 4.27 eV, and that stretch lasts up to 18 eV, as far as is looked. A clear window, in which it stays under 1 just above the plasmon, is looked for only where the plasmon lies under 5 eV.", "Between 0.5 and 5 eV, a small sphere of it in water absorbs with its most prominent peak at 4.82 eV, where its cross-section for each volume is 581 μm² per μm³ and ε is −3.6 + 0.77i. The sphere's plasmon needs ε₁ near −3.5 and a small ε₂."]}, "run_times": {"this_property": ["r²SCAN single point with independent-particle optics (5 atoms, 675 k-points, 62 bands, k·p interpolation between the k-points): 39 s on 4 vCPUs (Intel Xeon)."]}}